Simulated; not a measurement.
{"formula": "Ba2AuGa", "space_group": "R3m", "property": "Bader charges", "method": {"name": "r²SCAN+rVV10, with Bader's analysis of the density", "program": "our DFT code", "known_error": "In our tests on over 100 crystals, our DFT code's and VASP's mean charges of an element differed by 0.01 e in the median, and by about 0.3 e at most, in perchlorates, where our DFT code's match a calculation with all the electrons."}, "notes": ["A Bader charge is not an oxidation state: in a salt it's usually smaller, and in an alloy it also counts how the atoms share the space.", "Our own script averages the atoms' charges, and gives any maximum of the density on a bond between two like atoms of a non-metal or metalloid to those atoms.", "Electrons between the atoms, as in an electride, count as an atom's unless the density has a maximum there.", "The values leave out spin–orbit coupling."], "caution": "The crystal's structure or ground state is in some doubt; see the notes after the results.", "structure": {"cell": {"a": 4.622, "c": 25.869}, "sites": [["Ba", "3a", 0, 0, 0], ["Ba", "3a", 0, 0, 0.1636], ["Au", "3a", 0, 0, 0.4151], ["Ga", "3a", 0, 0, 0.7486]], "relaxed_in": "r²SCAN+rVV10", "starting_structure": "a calculated one from the Alexandria database"}, "values": {"mean_charges_e": {"Ba": 0.87, "Au": -1.3, "Ga": -0.44}, "mean_basin_volumes_Å3": {"Ba": 49.1, "Au": 33.4, "Ga": 28.1}}, "ground_state": {"method": "r²SCAN+rVV10", "program": "our DFT code", "energy_above_hull_meV_per_atom": 69, "magnetic_order": "ferromagnetic", "kind_of_order_is_decided_in_this_method": false}, "notes_on_the_results": {"notes": ["The remaining notes are on the crystal's structure and ground state.", "The magnetic order is undecided, since no order with opposed spins was tried. DFT often gives a metal weak moments that the real one lacks, so this one's may not be real."]}, "run_times": {"this_property": ["Our DFT code, r²SCAN+rVV10 single point with Bader charges, 2 runs (4 atoms, 1,350 k-points, spin-polarised): 45 s to 2.0 min each on 16 vCPUs (AMD EPYC)."]}}